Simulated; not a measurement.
{"formula": "CsIn3", "space_group": "I-4m2", "property": "relaxed structure and formation energy", "method": {"name": "r²SCAN", "program": "dft", "known_error": "On alloys and other crystals with few anions or none in our tests, it missed measured formation enthalpies by 0.05 eV per atom and volumes by 1.5% on average. Its competing phases and elements may have used one too. Put on one zero, their energies agreed within 0.13 meV per atom in nine of ten, but about one magnetic run in fifty ended in another state."}, "notes": ["A learned potential took the relaxation's first steps, and DFT finished it. No distortion of lower symmetry was looked for, except any that an order of spins or orbitals brings, so the crystal may be unstable against one.", "The hull is built from a list of measured and predicted phases of these elements, in the same method. Most of those were relaxed by a learned potential and then loosely by DFT, which in a few left the potential's cell as it was.", "A label such as Cs1 counts that element's sites, in the structure's order.", "The formation energy is relative to bcc Cs and tetragonal In."], "caution": "Some of these results are doubtful; see the notes after them.", "structure": {"cell": {"a": 7.128, "c": 16.921}, "sites": [["Cs", "2a", 0, 0, 0], ["Cs", "4f", 0, 0.5, 0.1271], ["In", "2b", 0, 0, 0.5], ["In", "8i", 0.2068, 0, 0.221], ["In", "8i", 0.3035, 0, 0.3911]], "relaxed_in": "r²SCAN", "before_relaxation": {"source": "a measured one from the Crystallography Open Database", "space_group": "I-4m2", "cell": {"a": 7.047, "c": 16.803}, "sites": [["Cs", "2a", 0, 0, 0], ["Cs", "4f", 0, 0.5, 0.1278], ["In", "2b", 0, 0, 0.5], ["In", "8i", 0.2066, 0, 0.2208], ["In", "8i", 0.3034, 0, 0.3916]]}}, "values": {"formation_energy_eV_per_atom": -0.282, "energy_above_hull_meV_per_atom": 0, "cohesive_energy_eV_per_atom": 2.25, "band_gap_eV": 0.15, "gap_is_direct": false, "least_direct_gap_eV": 0.32, "density_g_per_cm3": 5.53, "volume_Å3_per_atom": 35.82, "magnetic_order": "none", "dimensions_of_bonding": 3, "is_polar": false, "nearest_neighbours_Å": {"In–In": 2.8, "Cs–In": 4.02, "Cs–Cs": 4.16}, "neighbours": {"Cs1": "12 In (4 at 4.02 and 8 at 4.25 Å) and 4 Cs at 4.16 Å", "Cs2": "3 Cs at 4.16 Å and 12 In at 4.16 to 4.23 Å", "In1": "4 In at 2.84 Å and 4 Cs at 4.16 Å", "In2": "6 In at 2.95 to 3.15 Å and 3 Cs (1 at 4.02 and 2 at 4.17 Å)", "In3": "5 In at 2.80 to 3.15 Å and 5 Cs (2 at 4.18, 1 at 4.23 and 2 at 4.25 Å)"}, "lowest_mixture_of_other_formulas": [{"formula": "CsIn4", "space_group": "I4/mmm", "share_of_atoms": 0.75, "formation_energy_eV_per_atom": -0.232, "structure_is_by_analogy": true}, {"formula": "Cs2In3", "space_group": "I4/mmm", "share_of_atoms": 0.25, "formation_energy_eV_per_atom": -0.308, "structure_is_from": "the Materials Project"}], "energy_above_that_mixture_meV_per_atom": -32}, "measured": ["Measured at an unlisted temperature: a = 7.047 Å and c = 16.803 Å (Tschuntonow et al., Journal of the Less-Common Metals 99, 15, 1984; COD 1524224). The relaxed volume is 3.0% larger. In the measured cell, the relaxed fractional coordinates put every atom within 0.02 Å of its measured place.", "Measured: volume 34.77 Å³/atom (diffraction)."], "notes_on_the_results": {"notes": ["With a gap as narrow as this crystal's, r²SCAN can put the wrong valley lowest, as it does in Ge.", "Learned potentials relaxed some other structures of this formula and put them higher, and DFT didn't calculate them. The nearest is in space group P6_3/mmc, and is estimated to lie about 95 meV per atom higher.", "The relaxed crystal is itself among the listed phases, one from the Materials Project, and the Materials Project or the COD lists a sample in its space group.", "No moments survive from a start with parallel spins.", "The band gap is indirect, from a point near k = (0.38, 0.38, 0) to a point near k = (0.38, 0.38, 1). At their nearest, the two edges' k-points lie 0.22 Å⁻¹ apart. The least direct gap lies at a point near k = (0.37, 0.37, 1). Here k is in the reciprocal axes of the conventional cell.", "In r²SCAN, a gap as narrow as this crystal's is often half the real one, or less."]}, "run_times": {"relaxation_and_ground_state": ["r²SCAN single point, 3 runs (12 atoms, 32 k-points): from 8 s (light settings) to 22 s (spin-polarised) on 4 vCPUs (AMD EPYC), summing to 45 s.", "r²SCAN relaxation, 2 runs (12 atoms): 12 s (147 k-points, 3 steps) and 15 s (75 k-points, 7 steps) on 16 vCPUs (AMD EPYC).", "r²SCAN single point with band energies (12 atoms, 75 k-points, bands at 36 k-points): 12 s on 16 vCPUs (AMD EPYC).", "r²SCAN single point with band energies, 2 runs (12 atoms, 75 k-points): 25 s (bands at 23 k-points) and 27 s (bands at 26 k-points) on 4 vCPUs (AMD EPYC).", "Together these used 17 vCPU-minutes."]}}